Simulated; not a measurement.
{"formula": "Cd3P2", "space_group": "P4_2/nmc", "property": "the gap in a hybrid whose exact exchange follows the crystal's screening at every distance", "method": {"name": "a range-separated dielectric-dependent hybrid, starting from the crystal as relaxed in r²SCAN", "program": "dft", "run_in": "DD-RSH-CAM with spin–orbit coupling", "in_general": "DD-RSH-CAM (Chen et al., 2018, Phys. Rev. Materials 2, 073803) has full exact exchange at short range, and at long range a share 1/ε∞, by r²SCAN. Elements beyond Ni bring spin–orbit coupling, except beside some lanthanides. Zero-point motion is omitted. On 37 semiconductors without O or Cu, at measured cells, its mean error was 0.16 eV, and plain HSE06's 0.22. Many oxides' gaps are 0.5 to 1 eV too wide. The DFT code gives the permittivity, the screening and the levels. Our own scripts fit the range, and find the band edges, taking levels between the k-mesh's points from a like hybrid of shorter range.", "caveats": ["This is the tetragonal Cd₃P₂, of the Zn₃P₂ type. It has also been described as cubic."]}, "notes": ["The DFT code calculated the crystal as relaxed in r²SCAN, with no atom moved, and made its orbitals self-consistent in the dielectric-dependent hybrid DD-RSH-CAM. Here its share of exact exchange falls from 100% at short range to 7.5% at long range, and the rest is PBE's. The share is half way down when two electrons are 0.40 Å apart."], "structure": {"origin_choice": 2, "cell": {"a": 8.788, "c": 12.341}, "sites": [["Cd", "8g", 0.25, 0.0398, 0.1325], ["Cd", "8g", 0.25, 0.5068, 0.3998], ["Cd", "8g", 0.25, 0.5355, 0.8511], ["P", "4c", 0.75, 0.25, 0.0073], ["P", "4d", 0.25, 0.25, 0.4906], ["P", "8f", 0.0075, 0.9925, 0.25]], "relaxed_in": "r²SCAN", "starting_structure": "a calculated one from the Materials Project"}, "values": {"band_gap_by_DD-RSH-CAM_in_eV": 0.58, "excess_of_the_least_direct_gap_over_the_band_gap_by_DD-RSH-CAM_in_eV": 0, "electronic_permittivity_by_r²SCAN": 13.3, "inverse_range_of_the_screening_in_Å⁻¹": 1.2}, "notes_on_the_results": {"notes": ["The share at long range is the inverse of the electronic permittivity, which by perturbation theory in r²SCAN is 13.3, the mean of the principal values 13.3, 13.3 and 13.4.", "The inverse range, μ = 1.20 Å⁻¹, is fitted to the screening, as calculated at 2164 wavevectors in the random-phase approximation on r²SCAN's bands.", "Band gap in DD-RSH-CAM, with spin–orbit coupling: 0.58 eV, direct, at Γ. Without the coupling the band gap is 0.59 eV. The change that the coupling makes was found on a coarser k-mesh."]}, "run_times": {"this_calculation": ["r²SCAN DFPT permittivity and Born charges with their ground state (40 atoms, 36 k-points, 144-point k-mesh for the density and further k-points of its own for the field's response): 7.3 min on 16 vCPUs (Intel Xeon).", "RPA@r²SCAN dielectric matrix at one q-point with its ground state (40 atoms, 1 k-point, 3,976 empty bands, 100 eV screening cutoff): 6.6 min on 16 vCPUs (Intel Xeon).", "DD-RSH-CAM single point, 2 runs (40 atoms): 2.5 min (4 k-points) and 3.9 min (8 k-points) on 32 vCPUs.", "DD-RSH-CAM's screened stand-in single point with band energies, 2 runs (40 atoms, bands at 2 k-points): 3.9 min (4 k-points) and 7.3 min (8 k-points) on 32 vCPUs (Intel Xeon).", "r²SCAN+SOC single point with band energies (40 atoms, 18 k-points, with a search for the band edges over many further k-points): 70 s on 16 vCPUs (Intel Xeon).", "DD-RSH-CAM+SOC single point (40 atoms, 4 k-points): 4.6 h on 32 vCPUs (Intel Xeon).", "Together these used 162 vCPU-hours."]}}